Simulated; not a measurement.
{"formula": "IrBrCl3", "space_group": "Cc", "property": "Bader charges", "method": {"name": "r²SCAN+rVV10, with Bader's analysis of the density", "program": "our DFT code", "known_error": "In our tests on over 100 crystals, our DFT code's and VASP's mean charges of an element differed by 0.01 e in the median, and by about 0.3 e at most, in perchlorates, where our DFT code's match a calculation with all the electrons."}, "notes": ["A Bader charge is not an oxidation state: in a salt it's usually smaller, and in an alloy it also counts how the atoms share the space.", "Our own script averages the atoms' charges, and gives any maximum of the density on a bond between two like atoms of a non-metal or metalloid to those atoms.", "Electrons between the atoms, as in an electride, count as an atom's unless the density has a maximum there.", "The values leave out spin–orbit coupling.", "The remaining notes are on the crystal's structure and ground state.", "Without a U, r²SCAN+rVV10 can turn an insulating oxide or halide with moments into a metal.", "The magnetic orders were compared without spin–orbit coupling, which is strong on Ir, and can change which is lowest.", "r²SCAN+rVV10 can give a metal moments that are too large, or that the real one lacks, and can choose the wrong order."], "values": {"mean_charges_e": {"Ir": 1.1, "Br": -0.12, "Cl": -0.32}, "mean_basin_volumes_Å3": {"Ir": 14.5, "Br": 30.1, "Cl": 24.7}}, "structure": {"cell": {"a": 6.915, "b": 13.905, "c": 6.028, "beta": 124.92}, "sites": [["Ir", "4a", 0, 0.0655, 0], ["Br", "4a", 0.2545, 0.1839, 0.0082], ["Cl", "4a", 0.2228, 0.06, 0.475], ["Cl", "4a", 0.2559, 0.3227, 0.4877], ["Cl", "4a", 0.2733, 0.4411, 0.0242]], "relaxed_in": "r²SCAN+rVV10", "starting_structure": "a calculated one from the Alexandria database"}, "ground_state": {"method": "r²SCAN+rVV10", "program": "our DFT code", "energy_above_hull_meV_per_atom": 57, "magnetic_order": "antiferromagnetic"}, "notes_on_the_results": {"notes": ["The remaining notes are on the crystal's structure and ground state.", "Spin–orbit coupling takes the ground state's density of states at the Fermi level from 0.31 to 0.46 per eV per atom."]}, "run_times": {"this_property": ["Our DFT code, r²SCAN+rVV10 single point with Bader charges (20 atoms, 192 k-points, spin-polarised): 3.9 min on 16 vCPUs (Intel Xeon)."]}}